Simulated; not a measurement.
{"formula": "La3NiPd2Sn3", "space_group": "P-62m", "property": "relaxed structure and formation energy", "method": {"name": "r²SCAN", "program": "dft", "known_error": "On alloys and other crystals with few anions or none in our tests, it missed measured formation enthalpies by 0.05 eV per atom and volumes by 1.5% on average. Its competing phases and elements may have used any of our builds. Put on one zero, their energies agreed within 0.13 meV per atom in nine of ten, but about one magnetic run in fifty ended in another state."}, "notes": ["A learned potential took the relaxation's first steps, and DFT finished it. No distortion of lower symmetry was looked for, except any that an order of spins or orbitals brings, so the crystal may be unstable against one.", "The values with spin–orbit coupling rest on a further run, with no atom moved. All the others leave it out.", "The hull is built from a list of measured and predicted phases of these elements, in the same method. Most of those were relaxed by a learned potential and then loosely by DFT, which in a few left the potential's cell as it was.", "In our tests the cohesive energies of 22 transition metals missed by 0.4 eV per atom on average, and a compound carries its elements' errors in proportion.", "The states at the Fermi level are averaged over about 0.1 eV.", "Our list of phases has no other structure of this formula, so none was compared.", "r²SCAN puts grey tin, the reference for Sn, about 0.1 eV per atom too far below white tin, the metal (against the real difference in Mehl et al., arXiv:2010.07168). So a metal's formation energy can be about 0.1 eV too high for each Sn atom, as our fit to measured intermetallics also finds, with a wide scatter. That changes its energy above the hull only where elemental Sn is a competing phase."], "structure": {"cell": {"a": 7.684, "c": 4.119}, "sites": [["La", "3f", 0.4117, 0, 0], ["Ni", "1a", 0, 0, 0], ["Pd", "2d", "1/3", "2/3", 0.5], ["Sn", "3g", 0.7619, 0, 0.5]], "relaxed_in": "r²SCAN", "before_relaxation": {"source": "a calculated one from the Open Quantum Materials Database", "space_group": "P-62m", "cell": {"a": 7.704, "c": 4.139}, "sites": [["La", "3f", 0.4102, 0, 0], ["Ni", "1a", 0, 0, 0], ["Pd", "2d", "1/3", "2/3", 0.5], ["Sn", "3g", 0.7599, 0, 0.5]]}}, "values": {"formation_energy_eV_per_atom": -0.889, "energy_above_hull_meV_per_atom": 0, "cohesive_energy_eV_per_atom": 4.71, "band_gap_eV": 0.0, "states_at_fermi_level_per_eV_per_atom": 0.23, "unenhanced_sommerfeld_coefficient_mJ_per_K2_per_mol_of_atoms": 0.53, "density_g_per_cm3": 8.23, "volume_Å3_per_atom": 23.4, "magnetic_order": "none", "formation_energy_with_spin_orbit_eV_per_atom": -0.889, "band_gap_with_spin_orbit_eV": 0.0, "states_at_fermi_level_with_spin_orbit_per_eV_per_atom": 0.23, "dimensions_of_bonding": 3, "is_polar": false, "nearest_neighbours_Å": {"Ni–Sn": 2.75, "Pd–Sn": 3.0, "La–Pd": 3.1}, "neighbours": {"La": "4 Pd at 3.10 Å, 1 Ni at 3.16 Å, 6 Sn (2 at 3.39 and 4 at 3.44 Å) and 6 La (4 at 4.02 and 2 at 4.12 Å)", "Ni": "6 Sn at 2.75 Å and 3 La at 3.16 Å", "Pd": "3 Sn at 3.00 Å and 6 La at 3.10 Å", "Sn": "2 Ni at 2.75 Å, 2 Pd at 3.00 Å, 2 Sn at 3.17 Å and 6 La (2 at 3.39 and 4 at 3.44 Å)"}, "lowest_mixture_of_other_formulas": [{"formula": "LaPdSn", "space_group": "P-62m", "share_of_atoms": 0.667, "formation_energy_eV_per_atom": -0.985, "structure_is_from": "the Materials Project"}, {"formula": "La4Ni2Sn5", "space_group": "C2/m", "share_of_atoms": 0.213, "formation_energy_eV_per_atom": -0.776, "structure_is_by_analogy": true}, {"formula": "LaNi5", "space_group": "P6/mmm", "share_of_atoms": 0.087, "formation_energy_eV_per_atom": -0.235, "structure_is_from": "the Materials Project"}, {"formula": "La4Sn3", "space_group": "I-43d", "share_of_atoms": 0.034, "formation_energy_eV_per_atom": -0.931, "structure_is_by_analogy": true}], "energy_above_that_mixture_meV_per_atom": -16}, "notes_on_the_results": {"notes": ["The formation energy is relative to double hcp La, ferromagnetic fcc Ni, fcc Pd (ferromagnetic in r²SCAN, unlike the real metal; the moments lower that metal by about 10 meV per Pd atom) and grey Sn.", "The relaxed crystal is itself among the listed phases, one from OQMD.", "No lower state came from starting with parallel or opposed spins."]}, "run_times": {"relaxation_and_ground_state": ["The learned potential PET-OMat, first guess at the structure, which DFT may not use (9 atoms): 10 s on 4 vCPUs (AMD EPYC).", "r²SCAN single point, 9 runs (9 atoms): from 14 s (250 k-points, light settings) to 33 s (588 k-points) on 4 vCPUs (AMD EPYC), summing to 3.4 min.", "r²SCAN single point, 3 runs (18 atoms, spin-polarised, light settings): from 20 s (5×5×5 k-mesh) to 40 s (162 k-points) on 16 vCPUs (AMD EPYC), summing to 1.7 min.", "r²SCAN relaxation (9 atoms, 225 k-points, 5 steps): 29 s on 4 vCPUs (AMD EPYC).", "r²SCAN single point with band energies (9 atoms, 250 k-points, bands at 120 k-points): 16 s on 16 vCPUs (AMD EPYC).", "r²SCAN single point with density of states (9 atoms, 112 k-points, 896-point k-mesh for the density of states): 27 s on 4 vCPUs (AMD EPYC).", "r²SCAN+SOC single point with density of states (9 atoms, 112 k-points, 896-point k-mesh for the density of states): 32 s on 16 vCPUs (AMD EPYC).", "Together these used 58 vCPU-minutes."]}}